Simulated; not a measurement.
{"formula": "Na3GaCr2O6", "space_group": "C2/m", "property": "magnetocrystalline anisotropy and orbital moments", "method": {"name": "r²SCAN with spin–orbit coupling, in the projected form, by second variation", "program": "dft", "known_error": "On insulators with first-row d³ or high-spin d⁵ ions in our tests, it missed the measured anisotropy by up to 0.35 meV per magnetic atom. On eight of those in the DFT code, second variation missed by up to 0.13 meV, which was half of that crystal's measured value, and gave the wrong sign for one with a tiny anisotropy. r²SCAN has no unique form for spins that can tilt. On 60 random magnets with small cells, in the DFT code but with older PAW data and coarser k-meshes, the spin–orbit part in its multicollinear form, which we trust less, differed from the projected form's by a median of 21%, and had the other sign for 6. In the projected form, second variation came within 10% of self-consistent runs for 56 of the 58 of those that had both."}, "notes": ["Spin–orbit coupling is added to the collinear state by second variation. In r²SCAN the spin moments within atomic spheres are Cr ±2.43 μB. This calculation leaves out the U, so its moments and gap differ from the ground state's. Without spin–orbit coupling, and on a rough k-mesh, the gap is about 3.4 eV.", "The anisotropy is for 0 K, and includes the dipolar energy. We haven't tested the orbital moments against measurements.", "The remaining notes are on the crystal's structure and ground state.", "In our tests on oxides, the gap in r²SCAN with a U missed measured ones by 0.5 eV on average, and was about as often too wide as too narrow.", "r²SCAN+U can choose the wrong magnetic order, or give one to a crystal that really has none."], "values": {"anisotropy_constant_MJ_per_m3": 0.24, "anisotropy_energy_meV_per_magnetic_atom": 0.09, "easy_axis": "[103]", "direction_is_clear_of_the_known_error": false, "orbital_moments_μB": {"spins along [103]": {"Cr": -0.024}, "spins along a": {"Cr": -0.021}}}, "structure": {"cell": {"a": 5.161, "b": 8.939, "c": 5.573, "beta": 107.98}, "sites": [["Na", "2a", 0, 0, 0], ["Na", "4g", 0, 0.3331, 0], ["Ga", "2d", 0, 0.5, 0.5], ["Cr", "4h", 0, 0.1667, 0.5], ["O", "4i", 0.234, 0, 0.6987], ["O", "8j", 0.2323, 0.3339, 0.6987]], "relaxed_in": "r²SCAN+U (U = 1 eV on Cr)", "starting_structure": "a calculated one from the Alexandria database"}, "ground_state": {"method": "r²SCAN+U", "program": "dft", "energy_above_hull_meV_per_atom": 7, "magnetic_order": "antiferromagnetic"}, "notes_on_the_results": {"notes": ["In the calculated order, spins are opposed in all of the Cr–Cr pairs at 2.98 Å. The real crystal's pattern can be another.", "The easiest direction comes out as [103]. Spins along a cost 0.090 meV per magnetic atom more, and along b, the hardest, 0.091. The barrier between the first two is K = 0.237 MJ/m³, to within about 0.002 from the k-points and their smearing. In our tests on insulators semilocal functionals have missed by as much as this K, so which direction is easiest is in some doubt.", "In meV per magnetic atom, the energy along a less that along [103] is made of +0.063 from spin–orbit coupling in second variation and +0.027 from the dipolar fields between the atoms (without a sample's shape). Half the change in each element's spin–orbit energy is Na +0.000, Ga +0.000, Cr +0.062, O +0.001. That splits what two elements cause together equally between them, and would add up to the first part if second order were exact.", "Orbital moments are means over a site's atoms, projected on orthogonalised (Löwdin) atomic orbitals, in second variation, and positive where parallel to the atom's spin.", "The dipolar part is summed over the spin density of the run without spin–orbit coupling. It leaves out each atom's field on itself, taking an atom to be all the points that lie nearest to it. With touching spheres as the atoms, it would be +0.033 meV per magnetic atom, in place of +0.027.", "In its projected form, r²SCAN sees the spin density only along the direction that is being tested, so a tilt of the spins away from that direction has no exchange field.", "The finest k-mesh has 672 points, with a smearing of 0.05 eV. The directions are compared by their free energies at that smearing. The PAW data and the cutoff, of 594 eV, are the defaults of the DFT code."]}, "run_times": {"this_property": ["r²SCAN single point (12 atoms, 84 k-points, spin-polarised): 18 s on 4 vCPUs (Intel Xeon).", "NumPy and SciPy, dipolar sum over the spin density: 5 s on 4 vCPUs (Intel Xeon).", "r²SCAN single point with force-theorem magnetic anisotropy, continued from the converged state (12 atoms, 84 k-points, 672-point k-mesh for the non-self-consistent bands, spin-polarised): 2.7 min on 4 vCPUs (Intel Xeon).", "Together these used 12 vCPU-minutes."]}}